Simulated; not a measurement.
{"formula": "La8SnSb3Te4", "space_group": "R-3m", "property": "Mössbauer parameters", "of": {"nucleus": "119Sn"}, "method": {"name": "r²SCAN+rVV10", "program": "dft", "known_error": "In our tests its isomer shifts missed 27 measured ones by 0.12 mm/s on average, and its splittings were typically a quarter off, and too large for tin(II)."}, "notes": ["The parameters are for atoms at rest. Velocities are for the γ ray of 23.87 keV. The splitting has the sign of eQVzz, for the excited level's tabulated quadrupole moment Q of −132 mb (Stone, IAEA, INDC(NDS)-0833, 2021).", "The isomer shift is against CaSnO₃ or SnO₂, from the density at the nucleus by a straight line that is fitted to the measured shifts of 27 sites. How well it ranks similar crystals hasn't been tested.", "Spin–orbit coupling is left out, which can move the gradients at and beside Sn, Sb and Te. In our tests it moved some heavy elements' by next to nothing, and Bi's in Bi₂Se₃ by over half."], "structure": {"cell": {"a": 9.211, "c": 22.541}, "sites": [["La", "6c", 0, 0, 0.253], ["La", "18h", 0.1656, 0.8344, 0.0802], ["Sn", "3a", 0, 0, 0], ["Sb", "9e", 0.5, 0, 0], ["Te", "3b", 0, 0, 0.5], ["Te", "9d", 0.5, 0, 0.5]], "relaxed_in": "r²SCAN+rVV10", "starting_structure": "a calculated one from the Alexandria database"}, "values": {"sites": {"Sn": {"isomer_shift_mm_per_s": 1.96, "quadrupole_splitting_mm_per_s": -0.1, "Vzz_1e21_V_per_m2": 1.19, "asymmetry": 0, "Vzz_axis": "along c"}}}, "ground_state": {"method": "r²SCAN+rVV10", "program": "dft", "energy_above_hull_meV_per_atom": 2, "magnetic_order": "none"}, "notes_on_the_results": {"notes": ["By Löwdin's projections, Sn's valence shell holds 1.39 s and 3.26 p electrons, of which the p orbital along the axis of Vzz holds 1.09 electrons, and the two across it 1.08 each on average. These counts move charge from anions to cations, so they compare only between sites with like neighbours, and to about 0.03 electron. In our tests an imbalance of under 0.2 electron followed the gradient poorly. In a few test crystals an s electron was worth about +3.6 mm/s of shift, and a p electron −0.4."]}, "run_times": {"this_property": ["r²SCAN+rVV10 single point with electric field gradients, 2 runs (16 atoms): 23 s (6×6×6 k-mesh) and 45 s (7×7×7 k-mesh) on 16 vCPUs (Intel Xeon).", "r²SCAN+rVV10 single point (16 atoms, 432 k-points): 42 s on 16 vCPUs (AMD EPYC).", "Together these used 29 vCPU-minutes."]}}